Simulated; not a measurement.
{"formula": "Ta4BS5", "space_group": "C2/m", "property": "plasma frequency and Fermi velocity", "method": {"name": "r²SCAN", "program": "The DFT code and BoltzTraP2 26.3.1", "known_error": "In our tests on 28 metals, its plasma frequencies missed the measured ones by 13% in the median and were mostly too high, most of all in the magnets Fe and FeSn, at 1.7 and 2.6 times the measured."}, "notes": ["BoltzTraP2 interpolated the bands from 826 irreducible k-points. The sums over the Fermi surface are at 300 K, without spin–orbit coupling. The plasma frequency is Drude's, unscreened. All electrons are taken to have one mean free path λ, which isn't calculated. Correlations that make electrons heavier are left out."], "structure": {"cell": {"a": 15.341, "b": 3.386, "c": 6.941, "beta": 103.11}, "sites": [["Ta", "4i", 0.1438, 0, 0.0763], ["Ta", "4i", 0.499, 0, 0.2156], ["B", "2a", 0, 0, 0], ["S", "2c", 0, 0, 0.5], ["S", "4i", 0.3289, 0, 0.1643], ["S", "4i", 0.3371, 0, 0.6639]], "relaxed_in": "r²SCAN", "starting_structure": "a calculated one from the Alexandria database"}, "values": {"plasma_frequency_eV": 2.47, "rms_fermi_velocity_1e5_m_per_s": 4.42, "resistivity_times_mean_free_path_1e-16_ohm_m2": 41.4, "lowest_plasma_frequency_eV": 0.78, "highest_plasma_frequency_eV": 3.93, "resistivity_times_mean_free_path_along_best_axis_1e-16_ohm_m2": 18.7, "resistivity_times_mean_free_path_along_worst_axis_1e-16_ohm_m2": 196}, "ground_state": {"method": "r²SCAN", "program": "dft", "energy_above_hull_meV_per_atom": 18, "magnetic_order": "none"}, "notes_on_the_results": {"notes": ["The plasma frequency is 3.93 eV along b, 1.51 at 12° from c and 0.78 at 12° from the normal to the bc plane, with a root mean square of 2.47. On their own k-mesh, these sums have 0.21 states per eV and atom at the Fermi level.", "The resistivity times λ is 18.7 × 10⁻¹⁶ Ω m² along b, 71.5 at 11° from c and 196 at 11° from the normal to the bc plane, with a harmonic mean of 41.4."]}, "run_times": {"this_property": ["r²SCAN single point with band energies, 5 runs (10 atoms, 288 k-points): from 9 s (bands at 348 k-points) to 16 s (bands at 826 k-points) on 16 vCPUs (AMD EPYC), summing to 57 s.", "BoltzTraP2, band interpolation and Boltzmann transport, 3 runs (10 atoms, 4 bands): from 3 s (128 irreducible k-points) to 6 s (826 irreducible k-points) on 4 vCPUs (AMD EPYC), summing to 13 s.", "Together these used 16 vCPU-minutes."]}}